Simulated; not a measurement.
{"formula": "BiO(IO3)", "space_group": "Pca2_1", "property": "one free layer's structure and bands, and the energy to peel it off the crystal", "method": {"name": "r²SCAN+rVV10, with HSE06 for the gap that is marked so", "program": "dft", "known_error": "In our tests its exfoliation energies lay within the wide scatter of measurements for three crystals and 35% under the one measurement for a fourth, the gaps of 11 monolayers were on average a fifth narrower than tunnelling spectra give on a substrate (which itself narrows them), and the ionisation energies of three dichalcogenides were within 0.15 eV of the usual values on a substrate, so that with the narrow gaps their affinities came out 0.4 to 0.6 eV too large, while wide-gap BN's ionisation energy was 1.5 eV too small. Those tests were all without HSE06."}, "notes": ["X lies along the layer's a, and Y along its b.", "The layer's other figures leave out spin–orbit coupling.", "The shortest contact between the crystal's layers is I–O.", "The layer was relaxed with about 14 Å of vacuum between its images, keeping its symmetry, and wasn't tested for distortions or unstable vibrations. Its cell is converged to about 0.3% by its stress, with any steps made between relaxations in fixed cells.", "The space group and the ground state are the bulk crystal's, as are the sizes of the errors in the later notes, though their warnings about the method hold for the layer too.", "The remaining notes are on the crystal's structure and ground state.", "Without spin–orbit coupling, a wide gap in r²SCAN+rVV10 of an oxide of Bi is typically within about 10% of the measured edge of absorption.", "With spin–orbit coupling a gap in r²SCAN+rVV10 is usually too narrow, so it needn't be nearer the real one than the gap without."], "caution": "Some of these results are doubtful; see the notes after them.", "values": {"exfoliation_energy_meV_per_Å2": 49.7, "exfoliation_energy_meV_per_atom": 66, "layer_band_gap_eV": 2.91, "layer_gap_is_direct": false, "layer_least_direct_gap_eV": 3.26, "layer_valence_top_at": "a point 0.8 of the way from Γ to X", "layer_conduction_bottom_at": "Γ", "layer_band_gap_hse06_eV": 3.68, "layer_band_gap_with_spin_orbit_eV": 2.59, "layer_ionisation_energy_eV": 6.06, "layer_electron_affinity_eV": 3.15, "layer_magnetic_order": "none", "layer_thickness_between_outermost_nuclei_Å": 9.21, "layer_strain_when_freed_percent": {"least": -1.1, "greatest": -0.7}, "layer_spacing_in_the_crystal_Å": 11.02, "shortest_contact_between_layers_Å": 2.75}, "structure": {"free_layer": {"layer_group_in_its_standard_setting": "pb2_1a", "cell": {"a": 5.56, "b": 5.664, "gamma": 90.0}, "columns": ["element", "x", "y", "height_Å"], "atoms": [["Bi", 0.5108, 0.5756, -1.222], ["Bi", 0.9892, 0.0756, -1.222], ["Bi", 0.0108, 0.5756, 1.222], ["Bi", 0.4892, 0.0756, 1.222], ["I", 0.5151, 0.0851, -4.05], ["I", 0.9849, 0.5851, -4.05], ["I", 0.0151, 0.0851, 4.05], ["I", 0.4849, 0.5851, 4.05], ["O", 0.7102, 0.4397, -4.607], ["O", 0.7898, 0.9397, -4.607], ["O", 0.1509, 0.3296, -3.381], ["O", 0.3491, 0.8296, -3.381], ["O", 0.5999, 0.1746, -2.349], ["O", 0.9001, 0.6746, -2.349], ["O", 0.7428, 0.8375, -0.002], ["O", 0.7572, 0.3375, -0.002], ["O", 0.2428, 0.8375, 0.002], ["O", 0.2572, 0.3375, 0.002], ["O", 0.0999, 0.1746, 2.349], ["O", 0.4001, 0.6746, 2.349], ["O", 0.6509, 0.3296, 3.381], ["O", 0.8491, 0.8296, 3.381], ["O", 0.2102, 0.4397, 4.607], ["O", 0.2898, 0.9397, 4.607]], "relaxed_in": "r²SCAN+rVV10"}, "bulk_crystal": {"cell": {"a": 5.621, "b": 11.016, "c": 5.702}, "sites": [["Bi", "4a", 0.016, 0.1102, 0], ["I", "4a", 0.0021, 0.368, 0.4776], ["O", "4a", 0.1177, 0.2189, 0.3859], ["O", "4a", 0.1531, 0.7017, 0.227], ["O", "4a", 0.2398, 0.001, 0.7359], ["O", "4a", 0.2418, 0.4315, 0.1342]], "relaxed_in": "r²SCAN+rVV10", "starting_structure": "a measured one from the Crystallography Open Database"}}, "ground_state": {"method": "r²SCAN+rVV10", "program": "dft", "energy_above_hull_meV_per_atom": 0, "magnetic_order": "none"}, "notes_on_the_results": {"notes": ["Where the edges lie is less sure than the gap, since other valleys may come close.", "In HSE06, by the DFT code, at the same positions and without spin–orbit coupling, the layer's gap is 3.68 eV, indirect by 0.34 eV. The crystal's gap in HSE06 is 3.54 eV.", "In the DFT code's r²SCAN+rVV10, the layer's gap is 2.59 eV with spin–orbit coupling and 2.91 eV without."]}, "run_times": {"this_property": ["r²SCAN+rVV10 single point, 5 runs (24 atoms): from 23 s (12 k-points, cell with vacuum) to 30 s (16 k-points, cell with vacuum) on 4 vCPUs (AMD EPYC), summing to 2.2 min.", "r²SCAN+rVV10 single point, 5 runs (24 atoms, 48 k-points): 11 to 12 s each on 16 vCPUs (AMD EPYC), summing to 57 s.", "r²SCAN+rVV10 relaxation in a fixed cell, 4 runs (24 atoms, 16 k-points, cell with vacuum): from 15 s (6 steps) to 23 s (10 steps) on 16 vCPUs (AMD EPYC), summing to 74 s.", "r²SCAN+rVV10 single point with band energies, 6 runs (24 atoms, 16 k-points, cell with vacuum): from 13 s (bands at 20 k-points) to 37 s (bands at 45 k-points) on 16 vCPUs (AMD EPYC), summing to 2.2 min.", "HSE06 single point with band energies (24 atoms, 18 k-points, bands at 4 k-points, cell with vacuum): 40 s on 32 vCPUs (AMD EPYC).", "HSE06 single point with band energies (24 atoms, 24 k-points, bands at 4 k-points): 57 s on 16 vCPUs (AMD EPYC).", "r²SCAN+rVV10+SOC single point with band energies, 2 runs (24 atoms, 12 k-points, cell with vacuum): 34 s (with a search for the band edges over many further k-points) and 49 s (bands at 16 k-points) on 16 vCPUs (AMD EPYC).", "Together these used 2.3 vCPU-hours."]}}